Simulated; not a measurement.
{"formula": "SbAs3Se6", "space_group": "P2_1/m", "property": "point defect", "of": {"defect": "interstitial H"}, "method": {"name": "HSE06 supercell at one k-point, with the atoms held where r²SCAN+rVV10 left them after a search in PBEsol, and corrected for its size", "program": "VASP 6.6.1, with our DFT code for the band gap and the permittivities, and pydefect 0.10.1 for the correction", "known_error": "Hydrogen's levels were 0.09 eV from measured ones on average in eight semiconductors."}, "notes": ["Charges from +1 to −1 were calculated, in a supercell of 60 atoms whose images lie 11.4 Å apart. There, at one mean-value k-point, away from Γ, VASP relaxed eleven defect structures with PBEsol, and then, with r²SCAN+rVV10, the best at each charge that the defect held. A relaxation stops, often at its first step in the second functional, once it is predicted to gain under 4 meV more in the first or 8 meV in the second, and that gain is counted. One that runs out of steps may have up to 50 meV left. The size correction (after Kumagai and Oba) uses a static permittivity of 16 to 118 by axis.", "Only its likeliest places were calculated, so a lower one may have been missed. Only the nearest neighbours are listed, so longer bonds may be left out.", "The remaining notes are on the crystal's structure and ground state.", "Without spin–orbit coupling, a narrow gap in r²SCAN+rVV10 of a compound of Sb, Te, Hg or Tl can be too wide as well as too narrow."], "values": {"host_band_gap_eV": 0.94, "stable_charges": [1, -1], "transition_levels": [{"charges": "+1/-1", "above_valence_band_eV": 0.76, "below_conduction_band_eV": 0.18}]}, "structure": {"cell": {"a": 11.642, "b": 3.809, "c": 12.126, "beta": 107.32}, "sites": [["Sb", "2e", 0.1679, 0.25, 0.4781], ["As", "2e", 0.3645, 0.25, 0.947], ["As", "2e", 0.5882, 0.25, 0.6299], ["As", "2e", 0.9143, 0.25, 0.1488], ["Se", "2e", 0.14, 0.25, 0.9928], ["Se", "2e", 0.2532, 0.25, 0.2959], ["Se", "2e", 0.5602, 0.25, 0.8944], ["Se", "2e", 0.6041, 0.25, 0.437], ["Se", "2e", 0.7385, 0.25, 0.2149], ["Se", "2e", 0.984, 0.25, 0.6312]], "relaxed_in": "r²SCAN+rVV10", "starting_structure": "a calculated one from the Alexandria database"}, "ground_state": {"method": "r²SCAN+rVV10", "program": "our DFT code", "energy_above_hull_meV_per_atom": 27, "magnetic_order": "none"}, "notes_on_the_results": {"notes": ["VASP then ran HSE06 on three of the defect's structures and on the perfect cell, with the atoms held. Those are the states that were stable in r²SCAN or might become so, and the hybrid hasn't tested any other charge. The valence-band top is the perfect cell's highest level, moved by r²SCAN's step from its k-point to the true top, and the gap of 0.9 eV is HSE06's by our DFT code. These values leave out spin–orbit coupling, which narrows the ground state's gap by 0.02 eV.", "As the Fermi level rises through the gap, the defect's charge goes from +1 to −1. (+1/−1) lies 0.76 eV above the valence-band top and 0.18 eV below the conduction-band bottom. It takes more than one electron at once (negative U), and there the charge 0 lies 0.18 eV higher by a hydrogen-like estimate.", "Counting from the valence-band top, the study from r²SCAN+rVV10's energies, in the same gap, has (+1/−1) at 0.71 eV.", "At a charge of +1, it has 1 Se at 1.51 Å. At a charge of −1, it has 1 Sb at 1.72 Å."]}, "run_times": {"this_property": ["Our DFT code, r²SCAN single point (20 atoms, 18 k-points): 13 s on 4 vCPUs (AMD EPYC).", "Our DFT code, r²SCAN single point (20 atoms, 72 k-points): 13 s on 16 vCPUs (AMD EPYC).", "Our DFT code, r²SCAN single point with band energies, 3 runs (20 atoms, 48 k-points): from 11 s (bands at 24 k-points) to 31 s (bands at 92 k-points) on 16 vCPUs (AMD EPYC), summing to 55 s.", "Our DFT code, r²SCAN single point with band energies (20 atoms, 42 k-points, bands at 4 k-points): 30 s on 4 vCPUs (AMD EPYC).", "Our DFT code, HSE06 single point with band energies (20 atoms, 36 k-points, bands at 5 k-points): 81 min on 32 vCPUs (AMD EPYC).", "Our DFT code, r²SCAN DFPT Γ-point phonons, permittivity and Born charges with their ground state (20 atoms, 72 k-points, further k-points of its own for the field's response): 9.3 min on 16 vCPUs (AMD EPYC).", "Our DFT code, r²SCAN DFPT Γ-point phonons with their ground state (20 atoms, 320 k-points): 11 min on 16 vCPUs (AMD EPYC).", "pydefect, finite-size charge corrections, 13 runs: 2 to 3 s each on 4 vCPUs, summing to 30 s.", "Its runs, timed or not, include those on the perfect crystal, and the semilocal search for the defect's structures."]}}